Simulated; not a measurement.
{"formula": "FrLiCdS2", "space_group": "I-4m2", "property": "refractive index and optical absorption", "method": {"name": "r²SCAN+rVV10 by independent particles, moved to HSE06's gap, without excitons, local fields, phonons or spin–orbit coupling", "program": "dft", "known_error": "In our tests on 54 crystals with direct gaps over 1.2 eV, it missed the refractive index measured below the gap by 3% on average, while Abbe numbers were about a quarter too high, and absorption near the edge was often only half the measured."}, "notes": ["The onsets share the error of HSE06's gap. In our tests on 150 semiconductors to which it gave 1 to 4 eV, HSE06 missed the measured gap by 0.3 eV on average, and was up to about 1 eV too narrow in ionic ones.", "The remaining notes are on the crystal's structure and ground state.", "Nearly all the compounds of Fr from which the hull is built are copies of like elements' compounds, so a missing competing phase is likelier than usual.", "The gap in r²SCAN+rVV10 is typically 20 to 30% too narrow, by our tests."], "caution": "Some of these results are doubtful; see the notes after them.", "values": {"refractive_index_at_long_wavelengths": 2.12, "electronic_permittivity": 4.49, "refractive_index_at_589_nm": 2.21, "refractive_index_at_589_nm_by_polarisation": {"across c": 2.23, "along c": 2.18}, "birefringence_at_long_wavelengths": 0.041, "birefringence_at_589_nm": 0.048, "abbe_number": 15, "onset_of_direct_absorption_at_1_per_μm_eV": 3.09, "onset_above_band_gap_eV": 0.09, "onset_of_direct_absorption_at_10_per_μm_eV": 4.11, "direct_absorption_at_589_nm_per_μm": 0, "efficiency_of_an_ideal_solar_cell_0.5_μm_thick_by_direct_absorption_percent": 3.8}, "structure": {"cell": {"a": 4.254, "c": 14.328}, "sites": [["Fr", "2a", 0, 0, 0], ["Li", "2c", 0, 0.5, 0.25], ["Cd", "2d", 0, 0.5, 0.75], ["S", "4e", 0, 0, 0.3475]], "relaxed_in": "r²SCAN+rVV10", "starting_structure": "a guess, made by putting other elements into another crystal's structure, with its cell estimated from like compounds, by learned potentials and a fit to DFT's volumes"}, "ground_state": {"method": "r²SCAN+rVV10", "program": "dft", "energy_above_hull_meV_per_atom": 0, "magnetic_order": "none"}, "notes_on_the_results": {"notes": ["Every transition is moved up by 0.52 eV, which makes the least direct gap 3.00 eV, as in HSE06. That is also its band gap.", "The transition across r²SCAN+rVV10's least direct gap, at Γ, is allowed: its Kane energy 2|p|²/m is 2.40 eV, as a mean over polarisations (0.00 across c and 7.2 along c). Another strong transition lies only 0.10 eV higher, and isn't counted.", "Some polarisation reaches 1 per μm at 3.02 eV, and at 3.11 eV all of them do, a spread of 0.09 eV. By axis, it is first reached at 3.11 eV across c and 3.02 eV along c.", "Up to 10 eV, the mean ε₂, smoothed by 0.1 eV, has a peak of 7.9 at 8.0 eV.", "Sunlight (AM1.5G) offers 1.9 mA/cm² above the band gap of 3.00 eV, of which a film 500 nm thick on a mirror, with no reflection at its front, absorbs 1.5. With only the radiative loss of a perfect absorber with that gap, a film's efficiency would be 3.8%.", "Spin–orbit coupling, which is left out, narrows the least direct gap by 0.06 eV, and may move the onsets by as much."]}, "run_times": {"this_property": ["HSE06 single point (5 atoms, 64 k-points): 9 s on 16 vCPUs (Intel Xeon).", "r²SCAN+rVV10 single point with independent-particle optics, 2 runs (5 atoms, 147 k-points): 35 s (1 k-point for the optics, 10 empty bands) and 1.8 min (25 empty bands, k·p interpolation between the k-points) on 4 vCPUs (Intel Xeon).", "Together these used 12 vCPU-minutes."]}}